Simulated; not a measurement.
{"formula": "Sr2FeAuO6", "space_group": "C2/m", "property": "magnetic ground state among collinear orders", "method": {"name": "r²SCAN+U (U = 2.5 eV on Fe)", "program": "dft", "known_error": "On oxides and halides with a U in our tests, it told rightly whether a magnet has a net moment or is an antiferromagnet in 158 of 184, missed measured ordered moments by 0.3 μB on average, and gave an order to 10 of 11 that really have none. Its competing phases and elements may have used one too. Put on one zero, their energies agreed within 0.13 meV per atom in nine of ten, but about one magnetic run in fifty ended in another state."}, "notes": ["The moments are spins alone, and a site's is that within a sphere whose radius is about 0.4 of its atom's shortest bond.", "The values with spin–orbit coupling rest on a further run, with no atom moved and the spins started along c. All the others leave it out.", "In our tests on oxides, the gap in r²SCAN with a U missed measured ones by 0.5 eV on average, and was about as often too wide as too narrow."], "caution": "Some of these results are doubtful; see the notes after them.", "values": {"magnetic_order": "antiferromagnetic", "kind_of_order_is_decided_in_this_method": true, "net_moment_μB_per_formula_unit": 0.0, "site_moments_μB": {"Fe": [3.82, -3.82]}, "with_spin_orbit": {"sizes_of_spin_moments_μB": {"Fe": 3.82}}, "without_it_on_the_same_k_points": {"sizes_of_spin_moments_μB": {"Fe": 3.82}}, "list_of_orders": [{"order": "the ground state's order (spins opposed in 1/3 of the Fe–Fe pairs at 5.55 Å)", "energy_meV_per_magnetic_atom": -111}, {"order": "spins opposed in all of the Fe–Fe pairs at 5.55 Å", "energy_meV_per_magnetic_atom": -106}, {"order": "spins opposed in 2/3 of the Fe–Fe pairs at 5.55 Å", "energy_meV_per_magnetic_atom": -8.2}, {"order": "parallel spins", "energy_meV_per_magnetic_atom": 0}]}, "structure": {"cell": {"a": 9.668, "b": 5.559, "c": 5.653, "beta": 125.79}, "sites": [["Sr", "4i", 0.2501, 0, 0.7536], ["Fe", "2a", 0, 0, 0], ["Au", "2d", 0, 0.5, 0.5], ["O", "4i", 0.2474, 0, 0.3094], ["O", "8j", 0.0341, 0.2484, 0.7862]], "relaxed_in": "r²SCAN+U (U = 2.5 eV on Fe)", "starting_structure": "a calculated one from the Alexandria database"}, "ground_state": {"method": "r²SCAN+U", "program": "dft", "energy_above_hull_meV_per_atom": 73}, "notes_on_the_results": {"notes": ["By their coarse meshes of k-points, the list's energies can be several meV off.", "The crystal's relaxation began in space group R-3 with 10 atoms in the primitive cell, and didn't keep that symmetry.", "Spins are parallel out to 5.56 Å, and opposed in half of the Fe–Fe pairs at 5.58 Å and in all at 5.65 Å. The spins form alternating (001) layers, 4.6 Å apart.", "This is the lowest state found from five collinear starts. The list's distances and energies, per Fe, are from rougher runs with fewer k-points, on the structure relaxed from parallel spins. With the two compared states relaxed and with the full k-points, this state lies 122 meV per Fe below parallel spins. The list leaves out the state without moments, which lies at +3256."]}}